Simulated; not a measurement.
{"formula": "SrB12H12", "space_group": "P31c", "property": "lattice thermal conductivity", "of": {"temperature_K": 600}, "method": {"name": "the phonons' Boltzmann equation with three-phonon, four-phonon and isotope scattering, and wave-like tunnelling between branches, on forces from r²SCAN", "program": "The DFT code, and phono3py 4.13, with our own scripts for the force constants, the four-phonon rates and the isotopes' scattering", "known_error": "In our test of r²SCAN near 300 K on 44 crystals that are bonded in three dimensions, it lay typically 13% above single crystals' measured values and 50% above polycrystals', and one in ten was off by a factor of 2. None of those was a metal or a magnet, or held hydrogen. Our first tests had four-phonon rates from the quartic constants alone. With this record's method, on r²SCAN's or r²SCAN+rVV10's forces from the DFT code, 68 crystals' conductivities near 300 K lay a median of 12% above their measured values, and missed them by a factor of 1.3 on average. Most of those have no molecular ion."}, "notes": ["The crystal is taken as perfectly ordered, and any mixing of its elements on one kind of site, as in a solid solution, would usually lower the conductivity, and greatly if their masses differ widely.", "The conductivity is a mean over directions, for the perfect lattice as it is at 0 K, whether or not that survives to this temperature.", "The force constants were fitted to the forces in 48 randomly displaced supercells, with Born charges found by perturbation theory with r²SCAN.", "The strongest bonds set the cubic forces' share, which says little of a loosely held atom.", "The carriers' medians are weighted by the heat that each mode carries, and that of the free path needn't be the product of the other two. These medians follow whichever modes still carry the heat, so more scattering can raise them.", "Branches are counted from the lowest at each wavevector.", "The phonons' mesh has 75 wavevectors, and a listed mode's share of the heat is that of all its equivalent wavevectors together. The modes nearest Γ also stand for the longer waves that the mesh misses, so their shares, and those of the lowest frequencies, depend on the mesh. The four-phonon rates are sampled at random, so the lifetime and share of a mode that is scattered mostly that way can be far off.", "Tunnelling between branches is in the conductivity, and is left out of the shares of the heat and of the medians.", "Hydrogen's zero-point motion is large, and its effect on the force constants is left out. In our test, r²SCAN gave LiH 1.5 times its measured conductivity, and NaH 3 times a pressed pellet's.", "An element's sites are numbered in the order in which the structure lists them.", "Wavevectors q are in the reciprocal axes of the conventional cell.", "The remaining notes are on the crystal's structure and ground state.", "The gap in r²SCAN is typically 20 to 30% too narrow, by our tests."], "values": {"conductivity_W_per_m_K": 0.91, "conductivity_by_axis_W_per_m_K": {"a": 0.85, "b": 0.85, "c": 1.0}, "isotopically_pure_conductivity_W_per_m_K": 0.92, "conductivity_in_100_nm_grains_W_per_m_K": 0.83, "conductivity_by_axis_within_one_100_nm_grain_W_per_m_K": {"a": 0.78, "b": 0.78, "c": 0.94}, "frequency_below_which_heat_is_carried_in_100_nm_grains_cm-1": {"50%": 52, "90%": 86}, "percent_of_heat_by_the_lowest_three_branches_in_100_nm_grains": 61, "lattice_thermal_diffusivity_mm2_per_s": 0.33, "isochoric_heat_capacity_MJ_per_m3_K": 2.77, "heat_carriers": {"median_free_path_nm": null, "median_speed_km_per_s": 2.5, "median_lifetime_ps": null, "percent_of_heat_capacity_that_carries_half_the_heat": null}, "frequency_below_which_heat_is_carried_cm-1": {"50%": 51, "90%": 80}, "percent_of_heat_by_frequency_cm-1": {"0 to 40": 28, "40 to 60": 35, "60 to 80": 27, "80 to 100": 4, "100 to 120": 1, "over 120": 4}, "percent_of_heat_by_branch": {"1": 22, "2": 24, "3": 16, "4": 10, "5": 19, "6": 4, "7 to 150": 5}, "modes_that_carry_the_most_heat": [{"branch": 3, "at": "q = (1/5, 0, 0)", "equivalent_wavevectors": 6, "frequency_cm-1": 52, "speed_km_per_s": 4.2, "lifetime_ps": null, "percent_of_heat": null}, {"branch": 5, "at": "q = (1/5, 0, 1/3)", "equivalent_wavevectors": 12, "frequency_cm-1": 67, "speed_km_per_s": 3.6, "lifetime_ps": null, "percent_of_heat": null}, {"branch": 2, "at": "q = (1/5, 0, 0)", "equivalent_wavevectors": 6, "frequency_cm-1": 32, "speed_km_per_s": 2.8, "lifetime_ps": null, "percent_of_heat": null}, {"branch": 1, "at": "q = (1/5, 0, 1/3)", "equivalent_wavevectors": 12, "frequency_cm-1": 37, "speed_km_per_s": 2.3, "lifetime_ps": null, "percent_of_heat": null}, {"branch": 1, "at": "q = (1/5, 0, 0)", "equivalent_wavevectors": 6, "frequency_cm-1": 27, "speed_km_per_s": 2.3, "lifetime_ps": null, "percent_of_heat": null}, {"branch": 2, "at": "q = (1/5, 0, 1/3)", "equivalent_wavevectors": 12, "frequency_cm-1": 43, "speed_km_per_s": 2.7, "lifetime_ps": null, "percent_of_heat": null}, {"branch": 5, "at": "q = (0, 0, 1/3)", "equivalent_wavevectors": 2, "frequency_cm-1": 51, "speed_km_per_s": 4.9, "lifetime_ps": null, "percent_of_heat": null}, {"branch": 4, "at": "q = (1/5, 0, 1/3)", "equivalent_wavevectors": 12, "frequency_cm-1": 64, "speed_km_per_s": 2.7, "lifetime_ps": null, "percent_of_heat": null}], "heat_capacity_weighted_anharmonic_linewidth_percent_of_frequency": 2.0, "cubic_forces_at_classical_thermal_displacements_percent_of_harmonic": 22, "four_phonon_percent_of_heat_carrying_phonons_scattering": 15, "tunnelling_percent_of_conductivity": 24}, "structure": {"cell": {"a": 7.039, "c": 11.436}, "sites": [["Sr", "2b", "1/3", "2/3", -0.0002], ["B", "6c", 0.0724, 0.4723, 0.3441], ["B", "6c", 0.137, 0.7327, 0.4003], ["B", "6c", 0.1721, 0.5451, 0.4888], ["B", "6c", 0.2128, 0.7084, 0.2552], ["H", "6c", 0.0005, 0.7801, 0.9217], ["H", "6c", 0.0614, 0.4585, 0.573], ["H", "6c", 0.1119, 0.4466, 0.8207], ["H", "6c", 0.1266, 0.7392, 0.1727]], "relaxed_in": "r²SCAN", "starting_structure": "a calculated one from the Materials Project"}, "ground_state": {"method": "r²SCAN", "program": "dft", "energy_above_hull_meV_per_atom": 0, "magnetic_order": "none"}, "notes_on_the_results": {"notes": ["The isotopes' scattering is by Tamura's formula, with each atom's density of modes from our own sum over 6,666 wavevectors, in place of phono3py's widths.", "The four-phonon rates are our own sum of the golden rule. Beside the quartic constants, their amplitude has the cubic ones in second order, which cancel much of the quartic term where stiff bonds swing.", "Resonances, which the three-phonon rates already count, are subtracted from the four-phonon ones, and a rate that then falls below zero is set to zero.", "The tunnelling is calculated without the isotopes' widths, since Tamura's formula overstates those in this crystal's very narrow bands.", "The mean conductivity may not be converged, since in the relaxation-time approximation it changes by 18% between a coarser mesh of phonons and this one.", "The values by direction may not be converged either, since the mesh of phonons has only 75 wavevectors.", "The values along a and b are rough, since in the relaxation-time approximation they change by 33% between a coarser mesh of phonons and this one.", "In a piezoelectric crystal single modes' lifetimes are sensitive to the dynamical quadrupoles, which are left out. So the listed modes have no lifetimes or shares of the heat, and only the speed is given for the carriers.", "The conductivity would be 17% higher without four-phonon scattering, and unchanged in the relaxation-time approximation.", "Our own correction for the longest sound waves, which phono3py's mesh samples poorly, gives 19% of the conductivity.", "The grains' walls are taken to scatter every phonon. The conductivity in grains includes 0.22 W/(m K) of tunnelling, which was calculated again with the walls' scattering added to the modes' widths. The values by axis within one grain include tunnelling.", "Tunnelling isn't calculated again for the mean values without four-phonon scattering and with one isotope of each element, but is held at 0.21 W/(m K).", "By the fitted force constants, the lowest optical mode at Γ is 54 cm⁻¹, moving the atoms mostly perpendicular to c, with 52% of its kinetic energy on Sr and 43% on B (18% on B3 and 12% on B2); and the lowest mode of the waves that double the cell, at A, is 37 cm⁻¹, moving the atoms mostly perpendicular to c, with 51% of its kinetic energy on B (16% on B3 and 13% on B2) and 44% on Sr. Under 40 cm⁻¹ the fit can be off by tens of cm⁻¹, and can hide a weak instability. A mode can be low because its atoms are heavy, so these shares needn't show which atom is held most loosely.", "A separate calculation of its harmonic spectrum, by frozen waves, found no imaginary mode at its own wavevectors."]}, "run_times": {"this_property": ["Drawing of randomly displaced supercells: 5 s on 4 vCPUs (AMD EPYC).", "r²SCAN single point, 52 runs: from 11 s (200 atoms, 3 k-points) to 47 s (250 atoms, 6 k-points) on 16 vCPUs, summing to 21 min.", "r²SCAN DFPT permittivity and Born charges with their ground state (50 atoms, 32 k-points, further k-points of its own for the field's response): 20 s on 16 vCPUs (AMD EPYC).", "phono3py and our own script, phonon Boltzmann transport with three-phonon scattering and randomly sampled four-phonon processes, after a fit of force constants to given forces (50 atoms, 75 three-phonon q-points): 52 min on 16 vCPUs (Intel Xeon).", "Together these used 19 vCPU-hours."]}}